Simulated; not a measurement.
{"formula": "K2CuTaS4", "space_group": "Fddd", "property": "spin–orbit splittings at the band edges", "method": {"name": "r²SCAN with spin–orbit coupling", "program": "dft", "known_error": "In our tests on 11 semiconductors with no atom heavier than tellurium, r²SCAN's split-off energies were typically 5% under the measured ones (in Carrier and Wei, arXiv:cond-mat/0403409), while its gaps are usually too narrow, and its spin splittings have had only one test against measurement (Sakano et al., arXiv:1205.3005)."}, "notes": ["The bands, and so the gap, were made self-consistent with spin–orbit coupling, with no atom moved.", "The crystal has an inversion, which with time reversal keeps every level twofold, so no band's spins are split.", "Coordinates of k are in the reciprocal axes of the conventional cell.", "The remaining notes are on the crystal's structure and ground state.", "r²SCAN+rVV10 puts Cu's and Ag's filled d levels too high, so such a compound's gap is typically 0.6 to 1.1 eV too narrow, and can close."], "values": {"r²SCAN_gap_without_the_coupling_eV": 2.59, "r²SCAN_gap_with_the_coupling_eV": 2.56, "valence_top_at": "near k = (0.48, 0.02, 0.06)", "conduction_bottom_at": "near k = (0, 0.08, 1)", "valence_spin_splitting_meV": 0, "valence_spin_splitting_coefficient_α_eV_Å": 0, "conduction_spin_splitting_meV": 0, "conduction_spin_splitting_coefficient_α_eV_Å": 0}, "structure": {"origin_choice": 2, "cell": {"a": 5.527, "b": 12.98, "c": 22.885}, "sites": [["K", "16g", 0.125, 0.125, 0.446], ["Cu", "8a", 0.125, 0.125, 0.125], ["Ta", "8b", 0.125, 0.125, 0.625], ["S", "32h", 0.1176, 0.2734, 0.9313]], "relaxed_in": "r²SCAN+rVV10", "starting_structure": "a calculated one, made by putting other elements into a structure from the Materials Project or the Crystallography Open Database and relaxing it with the learned potential PET-OMat"}, "ground_state": {"method": "r²SCAN+rVV10", "program": "dft", "energy_above_hull_meV_per_atom": 0, "magnetic_order": "none"}, "notes_on_the_results": {"notes": ["Without the coupling, neither edge is a threefold level that lies clear of the other bands, so no split-off energy is given."]}, "run_times": {"this_property": ["r²SCAN single point (16 atoms, 20 k-points): 21 s on 4 vCPUs (Intel Xeon).", "r²SCAN single point (16 atoms, 160 k-points): 23 s on 16 vCPUs (Intel Xeon).", "r²SCAN single point with band energies (16 atoms, 20 k-points, bands at 44 k-points): 30 s on 16 vCPUs (Intel Xeon).", "r²SCAN single point with band energies, 2 runs (16 atoms, 20 k-points): 40 s (bands at 15 k-points) and 41 s (bands at 27 k-points) on 4 vCPUs (Intel Xeon).", "r²SCAN+SOC single point with band energies (16 atoms, 20 k-points, with a search for the band edges over many further k-points): 40 s on 16 vCPUs (Intel Xeon).", "Together these used 32 vCPU-minutes."]}}